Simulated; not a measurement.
{"formula": "RbPuO3(SeO3)", "space_group": "P1", "property": "relaxed structure and formation energy", "method": {"name": "r²SCAN+U (U = 1 eV on Pu)", "program": "dft", "known_error": "On 18 oxides and halides of Np and Pu in our tests, each left out of the fit of its elements' energies, it missed measured formation enthalpies by 0.04 eV per atom on average, but, partly against estimated enthalpies, it put some halides 0.05 to 0.27 too low."}, "notes": ["A learned potential took the relaxation's first steps, and DFT finished it. No distortion of lower symmetry was looked for, except any that an order of spins or orbitals brings, so the crystal may be unstable against one.", "The values with spin–orbit coupling rest on a further run, with no atom moved and the spins started along c. All the others leave it out.", "The hull is built from a list of measured and predicted phases of these elements, in the same method. Most of those were relaxed by a learned potential and then loosely by DFT, which in a few left the potential's cell as it was.", "The energies of the metals with a U, and of O₂, F₂ and Cl₂, each have a shift that is fitted to measured formation enthalpies.", "The density takes Pu's mass number as 244.", "A label such as O1 counts that element's sites, in the structure's order.", "The formation energy is relative to bcc Rb, Pu's fitted energy, trigonal Se and O₂'s fitted energy.", "Our list of phases has no other structure of this formula, so none was compared.", "The moments on plutonium are the spins alone, without the orbital moment, which opposes the spin and is usually as large or larger. The real moments on plutonium, and their order, may be quite different, or they may vanish.", "Plutonium has no stable isotope, so this crystal is radioactive.", "The formation energy isn't corrected for spin–orbit coupling.", "In our tests on NpO₂ and PuO₂, the gap in r²SCAN+U was 0.9 to 1.4 eV too narrow (against the measured gaps in McCleskey et al., J. Appl. Phys. 113, 013515, 2013).", "With spin–orbit coupling a gap in r²SCAN+U is usually too narrow, so it needn't be nearer the real one than the gap without.", "r²SCAN+U can choose the wrong magnetic order, or give one to a crystal that really has none."], "caution": "Some of these results are doubtful; see the notes after them.", "values": {"formation_energy_eV_per_atom": -1.796, "energy_above_hull_meV_per_atom": 205, "band_gap_eV": 1.88, "gap_is_direct": false, "least_direct_gap_eV": 2.06, "density_g_per_cm3": 4.73, "volume_Å3_per_atom": 19.66, "magnetic_order": "ferromagnetic", "kind_of_order_is_decided_in_this_method": false, "net_moment_μB_per_formula_unit": 1.0, "band_gap_with_spin_orbit_eV": 1.5, "dimensions_of_bonding": 3, "is_polar": true, "nearest_neighbours_Å": {"Se–O": 1.7, "Pu–O": 1.78, "Rb–O": 2.85}, "neighbours": {"Rb": "6 O at 2.85 to 3.02 Å [RbO₆ octahedron, angles 70 to 110°; 1 more O at 3.66 Å]", "Pu": "6 O (3 at 1.78 to 1.85 and 3 at 2.24 to 2.36 Å) [PuO₆ octahedron, uneven bonds, angles 68 to 99°]", "Se": "3 O (1 at 1.70, 1 at 1.71 and 1 at 1.76 Å) [SeO₃ trigonal pyramid]", "O1, O2 and O3": "1 Se at 1.70 to 1.76 Å, 1 Pu at 2.24 to 2.36 Å and 1 Rb at 2.85 to 2.95 Å", "O4, O5 and O6": "1 Pu at 1.78 to 1.85 Å and 1 Rb at 2.85 to 3.02 Å"}, "lowest_mixture_of_other_formulas": [{"formula": "Rb2Se2O7", "space_group": "C2/c", "share_of_atoms": 0.611, "formation_energy_eV_per_atom": -1.304, "structure_is_from": "the Materials Project"}, {"formula": "PuO2", "space_group": "Fm-3m", "share_of_atoms": 0.333, "formation_energy_eV_per_atom": -3.613, "structure_is_from": "the Materials Project"}, {"formula": "O2", "share_of_atoms": 0.056}], "energy_above_that_mixture_meV_per_atom": 205}, "structure": {"cell": {"a": 5.86, "b": 5.634, "c": 6.185, "alpha": 88.97, "beta": 60.08, "gamma": 89.7}, "sites": [["Rb", "1a", 0, 0, 0], ["Pu", "1a", 0.6585, 0.5231, 0.6698], ["Se", "1a", 0.2599, 0.5391, 0.4184], ["O", "1a", 0.0252, 0.7143, 0.3925], ["O", "1a", 0.034, 0.3621, 0.6564], ["O", "1a", 0.366, 0.719, 0.5688], ["O", "1a", 0.4039, 0.3304, 0.9178], ["O", "1a", 0.6208, 0.7394, 0.8917], ["O", "1a", 0.7059, 0.3234, 0.4312]], "relaxed_in": "r²SCAN+U (U = 1 eV on Pu)", "before_relaxation": {"source": "a calculated one from the Alexandria database", "space_group": "P1", "cell": {"a": 5.897, "b": 5.9, "c": 6.076, "alpha": 89.87, "beta": 62.26, "gamma": 89.97}, "sites": [["Rb", "1a", 0, 0, 0], ["Pu", "1a", 0.654, 0.5052, 0.6706], ["Se", "1a", 0.2435, 0.5275, 0.4222], ["O", "1a", 0.0042, 0.6967, 0.3986], ["O", "1a", 0.0253, 0.3419, 0.644], ["O", "1a", 0.3432, 0.6931, 0.5963], ["O", "1a", 0.4185, 0.3088, 0.9143], ["O", "1a", 0.6272, 0.7082, 0.9071], ["O", "1a", 0.6843, 0.3197, 0.4187]]}}, "notes_on_the_results": {"notes": ["Another state ties with parallel spins, which are shown by convention.", "The lowest orders that were compared lie within 1 meV per magnetic atom of each other, so in this method the crystal would order only below about 10 K, if at all, unless other pairs of spins couple more strongly.", "Through its 6 O, Pu shares an edge with 1 Se, and a corner with 1 Se. Through its 3 O, Se shares an edge with 1 Pu, and a corner with 1 Pu. That count leaves out Rb.", "The magnetic order is undecided, since the lowest states are too close to rank with confidence.", "The gap depends on the order: in r²SCAN+U and on the same k-points, another state, with opposed spins and no net moment, has a gap that is 0.06 eV wider.", "Occupations of the f shells' natural orbitals, out of 1 for each spin, with U = 1 eV on Pu: Pu, majority 0.99, 0.66, 0.52, 0.32, 0.29, 0.21 × 2 and minority 0.60, 0.34, 0.26, 0.23, 0.19, 0.15, 0.01. These 5f orbitals are found without spin–orbit coupling, which would mix them, so the real states are combinations of them.", "The electrons with a U may settle in several states, and this is the lowest that a search found in this cell.", "The band gap runs from the top of the valence bands at the zone-boundary point k = (0, 0, 0.5) in the minority spin to the bottom of the conduction bands at the zone-boundary point k = (0.5, 0.5, 0.5) in the other. The least direct gap within one spin lies at the zone-boundary point k = (0, 0.5, 0.5). Here k is in the reciprocal axes of the conventional cell."]}, "run_times": {"relaxation_and_ground_state": ["The learned potential PET-OMat, first guess at the structure, which DFT may not use (9 atoms): 8 s on 4 vCPUs (Intel Xeon).", "r²SCAN+U single point, 13 runs: from 27 s (9 atoms, 36 k-points, light settings) to 1.9 min (9 atoms, 4×4×4 k-mesh, spin-polarised) on 4 vCPUs (Intel Xeon), summing to 11 min.", "r²SCAN+U single point, 10 runs (spin-polarised): from 13 s (18 atoms, 24 k-points, light settings) to 2.1 min (18 atoms, 120 k-points) on 16 vCPUs (Intel Xeon), summing to 8.6 min.", "r²SCAN+U search for the lowest filling of the orbitals, 2 runs (9 atoms, 3×3×3 k-mesh, spin-polarised, light settings): 32 to 33 s each on 4 vCPUs (Intel Xeon).", "r²SCAN+U relaxation (9 atoms, 4×4×4 k-mesh, spin-polarised, 16 steps): 4.2 min on 16 vCPUs (Intel Xeon).", "r²SCAN+U single point with band energies, 3 runs (9 atoms, 240 k-points, spin-polarised): from 62 s (bands at 55 k-points) to 1.9 min (bands at 203 k-points) on 16 vCPUs (Intel Xeon), summing to 4.1 min.", "r²SCAN+U single point with band energies (9 atoms, 36 k-points, bands at 16 k-points, spin-polarised): 69 s on 4 vCPUs (Intel Xeon).", "r²SCAN+U+SOC single point with band energies, 2 runs (9 atoms, 36 k-points): 2.1 min (bands at 16 k-points) and 9.4 min (with a search for the band edges over many further k-points) on 16 vCPUs (Intel Xeon).", "Together these used 8.4 vCPU-hours."]}}